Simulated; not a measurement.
{"formula": "CoV3O8", "space_group": "P1", "property": "Bader charges", "method": {"name": "r²SCAN+U (U = 2.3 eV on Co and 1 eV on V), with Bader's analysis of the density", "program": "our DFT code", "known_error": "In our tests on over 100 crystals, our DFT code's and VASP's mean charges of an element differed by 0.01 e in the median, and by about 0.3 e at most, in perchlorates, where our DFT code's match a calculation with all the electrons."}, "notes": ["Sites are numbered by element in the order of the structure's list, and are given only where an element's atoms differ by 0.05 e or more.", "A Bader charge is not an oxidation state: in a salt it's usually smaller, and in an alloy it also counts how the atoms share the space.", "Our own script averages the atoms' charges, and gives any maximum of the density on a bond between two like atoms of a non-metal or metalloid to those atoms.", "The remaining notes are on the crystal's structure and ground state.", "In our tests on oxides, the gap in r²SCAN with a U missed measured ones by 0.5 eV on average, and was about as often too wide as too narrow.", "r²SCAN+U can choose the wrong magnetic order, or give one to a crystal that really has none."], "caution": "The crystal's structure or ground state is in some doubt; see the notes after the results.", "structure": {"cell": {"a": 3.757, "b": 6.307, "c": 6.371, "alpha": 74.24, "beta": 89.78, "gamma": 72.69}, "sites": [["Co", "1a", 0, 0, 0], ["V", "1a", 0.5871, 0.8141, 0.4063], ["V", "1a", 0.758, 0.5978, 0.9864], ["V", "1a", 0.8881, 0.2036, 0.4175], ["O", "1a", 0.0499, 0.8903, 0.3586], ["O", "1a", 0.1782, 0.637, 0.9847], ["O", "1a", 0.4246, 0.1398, 0.3834], ["O", "1a", 0.5539, 0.8862, 0.0691], ["O", "1a", 0.6508, 0.6901, 0.6861], ["O", "1a", 0.7462, 0.5062, 0.338], ["O", "1a", 0.852, 0.3072, 0.0513], ["O", "1a", 0.9254, 0.1335, 0.6815]], "relaxed_in": "r²SCAN+U (U = 2.3 eV on Co and 1 eV on V)", "starting_structure": "a calculated one from the Alexandria database"}, "values": {"mean_charges_e": {"Co": 1.48, "V": 2.31, "O": -1.05}, "charges_of_unlike_sites_e": {"V1": 2.24, "V2": 2.36, "V3": 2.34, "O1": -1.19, "O2": -0.97, "O3": -1.11, "O4": -1.21, "O5": -0.99, "O6": -1.06, "O7": -1.02, "O8": -0.87}, "mean_basin_volumes_Å3": {"Co": 9.1, "V": 6.7, "O": 13.4}}, "ground_state": {"method": "r²SCAN+U", "program": "our DFT code", "energy_above_hull_meV_per_atom": 47, "magnetic_order": "antiferromagnetic"}, "notes_on_the_results": {"notes": ["The remaining notes are on the crystal's structure and ground state.", "The crystal's relaxation began in space group Cm with 12 atoms in the primitive cell, and didn't keep that symmetry.", "The crystal lies 47 meV per atom above another structure of this formula, one from the Materials Project in space group Iba2."]}, "run_times": {"this_property": ["Our DFT code, r²SCAN+U single point with Bader charges (24 atoms, 144 k-points, spin-polarised): 2.2 min on 16 vCPUs (Intel Xeon)."]}}